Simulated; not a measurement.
{"formula": "Sr2V3O9", "space_group": "P2_1/c", "property": "band gap and magnetic moments under pressure", "method": {"name": "r²SCAN+U (U = 1 eV on V), from cells of slightly less and more volume with the shape and atoms relaxed, at 0 K", "program": "dft", "known_error": "In our tests of r²SCAN on nine mostly stiff crystals without moments, the gap's dE/d ln V was on average 1.0 eV from the measured one and its dE/dP 7 meV per GPa, though a soft crystal's error per GPa can be many times that, and those tests say nothing of a magnet's slopes."}, "notes": ["The remaining notes are on the crystal's structure and ground state.", "r²SCAN+U can choose the wrong magnetic order, or give one to a crystal that really has none.", "A U can give moments to a compound with one d electron that really has none, as it does the metal SrVO₃, and VO₂, whose ions really pair."], "structure": {"cell": {"a": 6.96, "b": 16.252, "c": 7.291, "beta": 116.02}, "sites": [["Sr", "4e", 0.2479, 0.1254, 0.5004], ["Sr", "4e", 0.2497, 0.5483, 0.4968], ["V", "4e", 0.2492, 0.579, 0.9988], ["V", "4e", 0.25, 0.7445, 0.717], ["V", "4e", 0.2511, 0.1601, 0.0014], ["O", "4e", 0.0527, 0.2232, 0.8328], ["O", "4e", 0.0537, 0.5192, 0.8362], ["O", "4e", 0.1419, 0.0973, 0.1154], ["O", "4e", 0.1546, 0.6403, 0.1405], ["O", "4e", 0.2427, 0.7126, 0.4993], ["O", "4e", 0.3492, 0.6384, 0.8587], ["O", "4e", 0.3638, 0.0989, 0.8878], ["O", "4e", 0.4399, 0.518, 0.1626], ["O", "4e", 0.444, 0.2257, 0.1688]], "relaxed_in": "r²SCAN+U (U = 1 eV on V)", "starting_structure": "a calculated one from the Alexandria database"}, "values": {"gap_slope_with_pressure_meV_per_GPa": -26.0, "gap_slope_with_log_volume_eV": 2.26, "least_direct_gap_slope_with_log_volume_eV": 2.26, "log_moment_slope_with_log_volume": 0.23, "hydrostatic_bulk_modulus_GPa": 86.9}, "ground_state": {"method": "r²SCAN+U", "program": "dft", "energy_above_hull_meV_per_atom": 0, "band_gap_eV": 1.57, "magnetic_order": "antiferromagnetic"}, "notes_on_the_results": {"notes": ["With 2% less and more volume (steps of 0.02 in ln V), and the shape and atoms relaxed, in the same magnetic order, the pressure changes by +1.83 and −1.65 GPa, which is a bulk modulus of 86.9 GPa. Each 1% of volume changes a by 0.44%, b by 0.19% and c by 0.53%, and the angles too.", "The r²SCAN+U gap changes by −44 meV when squeezed and by +46 meV when stretched, so dE/d ln V is 2.26 eV and dE/dP is −26.0 meV per GPa.", "The gap stays direct, so the least direct gap has nearly the same slope.", "The integral of the spin density's size, which is 0.09 μB per atom, changes by −0.47% when squeezed and by +0.45% when stretched, so d ln m/d ln V is 0.23."]}, "run_times": {"this_property": ["r²SCAN+U relaxation in a fixed cell, 7 runs (112 atoms, 36 k-points, spin-polarised): from 5.0 min (3 steps) to 9.0 min (6 steps) on 16 vCPUs (AMD EPYC), summing to 50 min.", "r²SCAN+U single point with band energies, 3 runs (112 atoms, 36 k-points, spin-polarised): from 3.1 min (bands at 19 k-points) to 3.7 min (bands at 28 k-points) on 16 vCPUs (AMD EPYC), summing to 10 min.", "Together these used 16 vCPU-hours."]}}